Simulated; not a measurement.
{"formula": "MoMnNi2P4", "space_group": "Pmm2", "property": "altermagnetism and spin splitting", "method": {"name": "r²SCAN", "program": "dft", "known_error": "Its classing of a given order agreed with a second analysis for all 137 antiferromagnets in our tests, so it is as sure as the calculated order and structure."}, "notes": ["These values belong to the calculated collinear order, which may well not be the real one, and another order would have others.", "The remaining notes are on the crystal's structure and ground state.", "r²SCAN can give a metal moments that are too large, or that the real one lacks, and can choose the wrong order."], "values": {"is_altermagnet": false, "largest_spin_moment_within_a_sphere_μB": 2.34}, "structure": {"cell": {"a": 3.329, "b": 10.843, "c": 5.753}, "sites": [["Mo", "1a", 0, 0, 0], ["Mo", "1c", 0.5, 0, 0.496], ["Mn", "1b", 0, 0.5, 0.0219], ["Mn", "1d", 0.5, 0.5, 0.4727], ["Ni", "2g", 0, 0.255, 0.9898], ["Ni", "2h", 0.5, 0.2567, 0.5054], ["P", "2g", 0, 0.1442, 0.3324], ["P", "2g", 0, 0.3876, 0.6652], ["P", "2h", 0.5, 0.1407, 0.8304], ["P", "2h", 0.5, 0.366, 0.1637]], "relaxed_in": "r²SCAN", "starting_structure": "a calculated one from the Open Quantum Materials Database"}, "ground_state": {"method": "r²SCAN", "program": "dft", "energy_above_hull_meV_per_atom": 54, "magnetic_order": "antiferromagnetic"}, "notes_on_the_results": {"notes": ["In the calculated order, spins are opposed in all of the Mn1–Mn2 pairs at 3.08 Å and in none of the Mn1–Mn1 pairs at 3.33 Å. An element's sites are numbered as they come in the structure. The real crystal's pattern can be another.", "It isn't an altermagnet, since a translation takes one spin's atoms to the other's, which makes the two spins' bands the same at every k-point. None of the orders that were searched is one.", "The remaining notes are on the crystal's structure and ground state.", "The crystal's relaxation began in space group P-6m2 with 8 atoms in the primitive cell, and didn't keep that symmetry.", "Against the structure on which the magnetic orders were first compared, the lowest one's relaxation shifts atoms by up to 0.14 Å."]}}